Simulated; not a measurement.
{"formula": "Mg2Fe3As", "space_group": "R-3m", "property": "Bader charges", "method": {"name": "r²SCAN, with Bader's analysis of the density", "program": "our DFT code", "known_error": "In our tests on over 100 crystals, our DFT code's and VASP's mean charges of an element differed by 0.01 e in the median, and by about 0.3 e at most, in perchlorates, where our DFT code's match a calculation with all the electrons."}, "notes": ["A Bader charge is not an oxidation state: in a salt it's usually smaller, and in an alloy it also counts how the atoms share the space.", "Our own script averages the atoms' charges, and gives any maximum of the density on a bond between two like atoms of a non-metal or metalloid to those atoms.", "Electrons between the atoms, as in an electride, count as an atom's unless the density has a maximum there.", "The remaining notes are on the crystal's structure and ground state.", "r²SCAN puts the magnetic metals Cr, Fe and Co too low in energy beside many of their compounds, so one that has been made can seem unstable, most of all where that element is among its competing phases.", "r²SCAN can give a metal moments that are too large, or that the real one lacks, and can choose the wrong order."], "values": {"mean_charges_e": {"Mg": 1.57, "Fe": -0.61, "As": -1.31}, "mean_basin_volumes_Å3": {"Mg": 5.9, "Fe": 17.8, "As": 22.0}}, "structure": {"cell": {"a": 5.059, "c": 11.805}, "sites": [["Mg", "6c", 0, 0, 0.3771], ["Fe", "9d", 0.5, 0, 0.5], ["As", "3a", 0, 0, 0]], "relaxed_in": "r²SCAN", "starting_structure": "a calculated one from the Alexandria database"}, "ground_state": {"method": "r²SCAN", "program": "our DFT code", "energy_above_hull_meV_per_atom": 272, "magnetic_order": "antiferromagnetic"}, "run_times": {"this_property": ["Our DFT code, r²SCAN single point with Bader charges (12 atoms, 500 k-points, spin-polarised): 21 s on 16 vCPUs (Intel Xeon)."]}}